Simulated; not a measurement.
{"formula": "Ca2Cr3O8", "space_group": "P-1", "property": "Bader charges", "method": {"name": "r²SCAN+U (U = 1 eV on Cr), with Bader's analysis of the density", "program": "our DFT code", "known_error": "In our tests on over 100 crystals, our DFT code's and VASP's mean charges of an element differed by 0.01 e in the median, and by about 0.3 e at most, in perchlorates, where our DFT code's match a calculation with all the electrons."}, "notes": ["Sites are numbered by element in the order of the structure's list, and are given only where an element's atoms differ by 0.05 e or more.", "A Bader charge is not an oxidation state: in a salt it's usually smaller, and in an alloy it also counts how the atoms share the space.", "Our own script averages the atoms' charges, and gives any maximum of the density on a bond between two like atoms of a non-metal or metalloid to those atoms.", "The remaining notes are on the crystal's structure and ground state.", "r²SCAN+U can choose the wrong magnetic order, or give one to a crystal that really has none.", "With a U, an order of the d orbitals can distort a crystal far more than it really does."], "caution": "The crystal's structure or ground state is in some doubt; see the notes after the results.", "structure": {"cell": {"a": 4.985, "b": 5.915, "c": 6.242, "alpha": 61.92, "beta": 72.04, "gamma": 89.63}, "sites": [["Ca", "2i", 0.1707, 0.723, 0.5475], ["Cr", "1a", 0, 0, 0], ["Cr", "2i", 0.4896, 0.2631, 0.9958], ["O", "2i", 0.1051, 0.6841, 0.1921], ["O", "2i", 0.1124, 0.1176, 0.2048], ["O", "2i", 0.408, 0.0969, 0.8022], ["O", "2i", 0.4621, 0.5917, 0.7924]], "relaxed_in": "r²SCAN+U (U = 1 eV on Cr)", "starting_structure": "a calculated one from the Alexandria database"}, "values": {"mean_charges_e": {"Ca": 1.62, "Cr": 2.06, "O": -1.18}, "charges_of_unlike_sites_e": {"O1": -1.19, "O2": -1.19, "O3": -1.23, "O4": -1.11}, "mean_basin_volumes_Å3": {"Ca": 12.2, "Cr": 6.9, "O": 13.4}}, "ground_state": {"method": "r²SCAN+U", "program": "our DFT code", "energy_above_hull_meV_per_atom": 63, "magnetic_order": "ferromagnetic"}, "notes_on_the_results": {"notes": ["The remaining notes are on the crystal's structure and ground state.", "The crystal's relaxation began in space group C2/m with 13 atoms in the primitive cell, and didn't keep that symmetry.", "Learned potentials relaxed some other structures of this formula and put them higher, and DFT didn't calculate them, so one may still be lower.", "In our tests on oxides of tetravalent or pentavalent Cr, so narrow a gap in r²SCAN with a U was typically a quarter of HSE06's. So it may be several times too narrow, though the only one that we could set against measurement was too wide."]}, "run_times": {"this_property": ["Our DFT code, r²SCAN+U single point with Bader charges (13 atoms, 288 k-points, spin-polarised): 41 s on 16 vCPUs (AMD EPYC)."]}}